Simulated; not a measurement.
{"formula": "Li7Sr2CuN4", "space_group": "Imm2", "property": "relaxed structure and formation energy", "method": {"name": "r²SCAN", "program": "dft", "known_error": "On compounds other than oxides and halides in our tests, it missed measured formation enthalpies by 0.06 eV per atom and volumes by 1.6% on average. Its competing phases and elements may have used any of our builds. Put on one zero, their energies agreed within 0.13 meV per atom in nine of ten, but about one magnetic run in fifty ended in another state."}, "notes": ["A learned potential took the relaxation's first steps, and DFT finished it. No distortion of lower symmetry was looked for, except any that an order of spins or orbitals brings, so the crystal may be unstable against one.", "The hull is built from a list of measured and predicted phases of these elements, in the same method. Most of those were relaxed by a learned potential and then loosely by DFT, which in a few left the potential's cell as it was.", "In our tests the cohesive energies of 22 transition metals missed by 0.4 eV per atom on average, and a compound carries its elements' errors in proportion.", "A label such as Li1 counts that element's sites, in the structure's order.", "The formation energy is relative to bcc Li, fcc Sr (ferromagnetic in r²SCAN, unlike the real metal; the moments lower that metal by about 8 meV per Sr atom), fcc Cu and N₂ molecules.", "Our list of phases has no other structure of this formula, so none was compared.", "The relaxed crystal is itself among the listed phases, one from the Materials Project."], "caution": "Some of these results are doubtful; see the notes after them.", "values": {"formation_energy_eV_per_atom": -0.511, "energy_above_hull_meV_per_atom": 8, "cohesive_energy_eV_per_atom": 3.2, "band_gap_eV": 0.61, "gap_is_direct": false, "least_direct_gap_eV": 0.74, "density_g_per_cm3": 2.98, "volume_Å3_per_atom": 13.68, "magnetic_order": "none", "dimensions_of_bonding": 3, "is_polar": true, "nearest_neighbours_Å": {"Cu–N": 1.85, "Li–N": 1.86, "Sr–N": 2.62}, "neighbours": {"Li1, Li2 and Li5": "2 N at 1.86 to 1.91 Å (169 to 174° apart)", "Li3 and Li7": "3 N at 2.07 to 2.13 Å [LiN₃ trigonal plane]", "Li4 and Li6": "3 N at 2.09 to 2.14 Å [LiN₃ trigonal plane]", "Sr1 and Sr2": "4 N at 2.62 to 2.69 Å [SrN₄ tetrahedron, angles 89 to 120°]", "Cu": "2 N at 1.85 Å (176° apart)", "N1 and N3": "5 Li at 1.91 to 2.13 Å and 2 Sr at 2.62 to 2.63 Å [NLi₅Sr₂ pentagonal bipyramid]", "N2": "2 Cu at 1.85 Å (176° apart), 3 Li (1 at 2.13 and 2 at 2.14 Å) and 2 Sr at 2.69 Å [distorted NCu₂Li₃Sr₂ pentagonal bipyramid]", "N4": "5 Li (2 at 1.86, 1 at 2.09 and 2 at 2.12 Å, the nearest two 169° apart) and 2 Sr at 2.64 Å [NLi₅Sr₂ pentagonal bipyramid]"}, "shortest_distances_of_other_pairs_Å": {"Li–Li": 2.19, "Li–Sr": 2.76, "Li–Cu": 2.77, "Sr–Cu": 3.3, "Sr–Sr": 3.71, "Cu–Cu": 3.71}, "lowest_mixture_of_other_formulas": [{"formula": "Li4SrN2", "space_group": "I4_1/amd", "share_of_atoms": 0.4, "formation_energy_eV_per_atom": -0.531, "structure_is_from": "the Materials Project"}, {"formula": "Li8CuN3", "space_group": "C2/m", "share_of_atoms": 0.343, "formation_energy_eV_per_atom": -0.435, "structure_is_from": "Alexandria"}, {"formula": "LiSr2CuN2", "space_group": "P4_2/mnm", "share_of_atoms": 0.257, "formation_energy_eV_per_atom": -0.614, "structure_is_by_analogy": true}], "energy_above_that_mixture_meV_per_atom": 8}, "structure": {"cell": {"a": 3.706, "b": 3.812, "c": 27.11}, "sites": [["Li", "2a", 0, 0, 0], ["Li", "2a", 0, 0, 0.1463], ["Li", "2a", 0, 0, 0.4693], ["Li", "2a", 0, 0, 0.6741], ["Li", "2b", 0, 0.5, 0.3953], ["Li", "2b", 0, 0.5, 0.7171], ["Li", "2b", 0, 0.5, 0.9259], ["Sr", "2a", 0, 0, 0.5724], ["Sr", "2b", 0, 0.5, 0.8227], ["Cu", "2b", 0, 0.5, 0.2503], ["N", "2a", 0, 0, 0.3908], ["N", "2a", 0, 0, 0.7528], ["N", "2b", 0, 0.5, 0.0034], ["N", "2b", 0, 0.5, 0.6398]], "relaxed_in": "r²SCAN", "before_relaxation": {"source": "a calculated one from the Materials Project", "space_group": "Imm2", "cell": {"a": 3.744, "b": 3.856, "c": 27.291}, "sites": [["Li", "2a", 0, 0, 0], ["Li", "2a", 0, 0, 0.1434], ["Li", "2a", 0, 0, 0.4683], ["Li", "2a", 0, 0, 0.6738], ["Li", "2b", 0, 0.5, 0.3928], ["Li", "2b", 0, 0.5, 0.7165], ["Li", "2b", 0, 0.5, 0.9249], ["Sr", "2a", 0, 0, 0.5715], ["Sr", "2b", 0, 0.5, 0.8218], ["Cu", "2b", 0, 0.5, 0.2509], ["N", "2a", 0, 0, 0.3893], ["N", "2a", 0, 0, 0.7529], ["N", "2b", 0, 0.5, 0.0033], ["N", "2b", 0, 0.5, 0.6385]]}}, "notes_on_the_results": {"notes": ["With a gap as narrow as this crystal's, r²SCAN can put the wrong valley lowest, as it does in Ge.", "Through its 2 to 3 N, each Li shares edges with 0 to 2 Li and 0 to 1 Sr, and corners with 4 to 8 Li (Li–N–Li 85 to 174°) and 4 Sr. Through its 4 N, Sr1 shares edges with 2 Li, and corners with 16 Li and 4 Sr (Sr–N–Sr 89 to 92°). Through its 4 N, Sr2 shares edges with 2 Li, and corners with 12 Li and 4 Sr (Sr–N–Sr 90°). That count leaves out Cu.", "No moments survive from a start with parallel spins.", "The band gap is indirect, from the zone-boundary point k = (0.5, 0, 0.5) to the zone-boundary point k = (0.5, 0.5, 0). The least direct gap lies at the zone-boundary point k = (0.5, 0.5, 0). Here k is in the reciprocal axes of the conventional cell.", "At its size, the gap in r²SCAN is typically 20 to 40% too narrow, by our tests, and can be under half the real one."]}, "run_times": {"relaxation_and_ground_state": ["The learned potential PET-MAD, first guess at the structure, which DFT may not use (14 atoms): 9 s on 4 vCPUs (AMD EPYC).", "r²SCAN single point, 2 runs (14 atoms): 15 s (200 k-points) and 17 s (49 k-points, spin-polarised) on 4 vCPUs (Intel Xeon).", "r²SCAN relaxation (14 atoms, 120 k-points, 6 steps): 26 s on 16 vCPUs (Intel Xeon).", "r²SCAN single point with band energies (14 atoms, 144 k-points, bands at 139 k-points): 10 s on 16 vCPUs (AMD EPYC).", "r²SCAN single point with band energies (14 atoms, 144 k-points, bands at 26 k-points): 25 s on 4 vCPUs (Intel Xeon).", "Together these used 14 vCPU-minutes."]}}